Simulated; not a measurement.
{"material": "amorphous Hf₀.₅Nb₀.₅O₁.₆₄N₀.₄₁ on GaN", "family": "amorphous insulators on GaN and silicon carbide", "design": {"channel": "GaN", "host": "Nb", "guest": "Hf", "share": 0.5, "nitrogen": 0.2}, "what": "one periodic stack of amorphous Hf₀.₅Nb₀.₅O₁.₆₄N₀.₄₁ and GaN(0001), with two interfaces", "formula": "Ga120Hf18Nb18H18N136O66", "method": "Quenched from the melt with the learned potential PET-MAD, and partly relaxed in r²SCAN with the channel's inner planes held. The barriers use this stack's line-up, HSE06 edges for the channel, and dielectric-dependent PBE0 edges for the vibrating glass. The channel is two mirrored halves, whose backs are capped with hydrogen and face each other across a gap.", "check_against_measurements": {"summary": "Barriers for holes were compared with 18 photoemission values from three groups, mostly of simple oxides on GaN. A change of insulator within one group's values was 0.63 eV off, against 1.03 eV for predicting no change, but among the metal oxides alone it was hardly better than predicting no change. Barriers for electrons failed the same check (1.6 eV off, no better than no change), and oxynitrides, the interface's own dipole and the other properties are unchecked.", "properties": {"barrier for holes": {"bar": "missed, with an error in a change of 0.63 eV, where 0.5 was allowed and predicting no change gives 1.03", "least_change_taken_as_resolved": "0.65 eV"}}, "failed": {"barrier for electrons": "an error in a change of 1.63 eV, against a bar of 0.50 and 1.60 for predicting no change"}}, "known_limit": "Against 12 measured cases on GaN and SiC, ten of this method's conduction edges were within about 0.8 eV, as often high as low. MgO's was about 3 eV too low, and that of an oxide of Al and Ti 1.5 eV too high. So a change in the barrier for electrons between insulators was no better than predicting none.", "caveats": ["By our own rule, a cell is partly crystallised if its cations' strongest Bragg peak is over half a perfect crystal's. Glassy ones have 0.15 to 0.4 of it, and some lie between.", "The hybrid's gaps of these glasses can miss those of real films by about 2 eV either way. Silica's is 9.9 eV against a measured 8.9 (Afanas'ev and Stesmans, 2000), and MgO's barriers on GaN are 2.3 eV for holes and 0.1 for electrons, against a measured 1.2 and 2.8 (Supardan and colleagues, 2019)."], "against_photoemission": "This very pair wasn't compared. In the check's HfO₂ on GaN, the barrier for holes is 0.31 eV above the median of 2 series of measurements (whose values span 1.3 eV). Nitrogen moves the valence edge, and this design may miss by another amount.", "quench_ps": 13.8, "partly_crystallised": false, "strongest_bragg_peak_of_the_cations": 0.457, "barriers_ev": {"electrons": 0.104, "holes": 0.522}, "r2scan_gap_at_one_k_point_ev": 2.01, "largest_force_left_ev_angstrom": 0.088, "structure_from_learned_potential": {"lattice_angstrom": [[9.567, 5.524, 0.0], [-9.567, 5.524, 0.0], [0.0, 0.0, 46.482]], "sites_fractional": [["Ga", 0.9985, 0.5032, 0.6052], ["Ga", 0.1661, 0.8362, 0.604], ["Ga", 0.9998, 0.0043, 0.6011], ["Ga", 0.163, 0.3386, 0.6022], ["Ga", 0.3317, 0.6725, 0.6035], ["Ga", 0.332, 0.174, 0.6028], ["Ga", 0.496, 0.504, 0.6026], ["Ga", 0.6686, 0.8395, 0.6026], ["Ga", 0.5023, 0.0095, 0.6043], ["Ga", 0.6654, 0.3388, 0.603], ["Ga", 0.8353, 0.6711, 0.6045], ["Ga", 0.8319, 0.1722, 0.6036], ["N", 0.1658, 0.6706, 0.59], ["N", 0.3332, 0.0048, 0.5904], ["N", 0.1653, 0.1716, 0.5888], ["N", 0.3301, 0.5066, 0.5888], ["N", 0.5016, 0.8405, 0.5906], ["N", 0.4977, 0.3389, 0.589], ["N", 0.6683, 0.6712, 0.5907], ["N", 0.8329, 0.0046, 0.5894], ["N", 0.6658, 0.1721, 0.5892], ["N", 0.8326, 0.5051, 0.5902], ["N", 0.0001, 0.8354, 0.5895], ["N", 0.9961, 0.3378, 0.5898], ["Ga", 0.1663, 0.6668, 0.5481], ["Ga", 0.3334, 0.0004, 0.5481], ["Ga", 0.167, 0.1676, 0.5472], ["Ga", 0.3328, 0.501, 0.5474], ["Ga", 0.5, 0.8344, 0.5481], ["Ga", 0.4999, 0.3339, 0.5475], ["Ga", 0.6674, 0.6671, 0.548], ["Ga", 0.8332, 0.0008, 0.5474], ["Ga", 0.6664, 0.1672, 0.5477], ["Ga", 0.8336, 0.5008, 0.5482], ["Ga", 0.0001, 0.8328, 0.5477], ["Ga", 0.9992, 0.3342, 0.5479], ["N", 0.0, 0.5, 0.534], ["N", 0.1667, 0.8333, 0.534], ["N", 0.0, 0.0, 0.534], ["N", 0.1667, 0.3333, 0.534], ["N", 0.3333, 0.6667, 0.534], ["N", 0.3333, 0.1667, 0.534], ["N", 0.5, 0.5, 0.534], ["N", 0.6667, 0.8333, 0.534], ["N", 0.5, 0.0, 0.534], ["N", 0.6667, 0.3333, 0.534], ["N", 0.8333, 0.6667, 0.534], ["N", 0.8333, 0.1667, 0.534], ["Ga", 0.0, 0.5, 0.4919], ["Ga", 0.1667, 0.8333, 0.4919], ["Ga", 0.0, 0.0, 0.4919], ["Ga", 0.1667, 0.3333, 0.4919], ["Ga", 0.3333, 0.6667, 0.4919], ["Ga", 0.3333, 0.1667, 0.4919], ["Ga", 0.5, 0.5, 0.4919], ["Ga", 0.6667, 0.8333, 0.4919], ["Ga", 0.5, 0.0, 0.4919], ["Ga", 0.6667, 0.3333, 0.4919], ["Ga", 0.8333, 0.6667, 0.4919], ["Ga", 0.8333, 0.1667, 0.4919], ["N", 0.1667, 0.6667, 0.4781], ["N", 0.3333, 1.0, 0.4781], ["N", 0.1667, 0.1667, 0.4781], ["N", 0.3333, 0.5, 0.4781], ["N", 0.5, 0.8333, 0.4781], ["N", 0.5, 0.3333, 0.4781], ["N", 0.6667, 0.6667, 0.4781], ["N", 0.8333, 1.0, 0.4781], ["N", 0.6667, 0.1667, 0.4781], ["N", 0.8333, 0.5, 0.4781], ["N", 0.0, 0.8333, 0.4781], ["N", 1.0, 0.3333, 0.4781], ["Ga", 0.1667, 0.6667, 0.436], ["Ga", 0.3333, 1.0, 0.436], ["Ga", 0.1667, 0.1667, 0.436], ["Ga", 0.3333, 0.5, 0.436], ["Ga", 0.5, 0.8333, 0.436], ["Ga", 0.5, 0.3333, 0.436], ["Ga", 0.6667, 0.6667, 0.436], ["Ga", 0.8333, 1.0, 0.436], ["Ga", 0.6667, 0.1667, 0.436], ["Ga", 0.8333, 0.5, 0.436], ["Ga", 0.0, 0.8333, 0.436], ["Ga", 1.0, 0.3333, 0.436], ["N", 0.0, 0.5, 0.4222], ["N", 0.1667, 0.8333, 0.4222], ["N", 0.0, 0.0, 0.4222], ["N", 0.1667, 0.3333, 0.4222], ["N", 0.3333, 0.6667, 0.4222], ["N", 0.3333, 0.1667, 0.4222], ["N", 0.5, 0.5, 0.4222], ["N", 0.6667, 0.8333, 0.4222], ["N", 0.5, 0.0, 0.4222], ["N", 0.6667, 0.3333, 0.4222], ["N", 0.8333, 0.6667, 0.4222], ["N", 0.8333, 0.1667, 0.4222], ["Ga", 0.0, 0.5, 0.3801], ["Ga", 0.1667, 0.8333, 0.3801], ["Ga", 0.0, 0.0, 0.3801], ["Ga", 0.1667, 0.3333, 0.3801], ["Ga", 0.3333, 0.6667, 0.3801], ["Ga", 0.3333, 0.1667, 0.3801], ["Ga", 0.5, 0.5, 0.3801], ["Ga", 0.6667, 0.8333, 0.3801], ["Ga", 0.5, 0.0, 0.3801], ["Ga", 0.6667, 0.3333, 0.3801], ["Ga", 0.8333, 0.6667, 0.3801], ["Ga", 0.8333, 0.1667, 0.3801], ["N", 0.1667, 0.6667, 0.3664], ["N", 0.3333, 1.0, 0.3664], ["N", 0.1667, 0.1667, 0.3664], ["N", 0.3333, 0.5, 0.3664], ["N", 0.5, 0.8333, 0.3664], ["N", 0.5, 0.3333, 0.3664], ["N", 0.6667, 0.6667, 0.3664], ["N", 0.8333, 1.0, 0.3664], ["N", 0.6667, 0.1667, 0.3664], ["N", 0.8333, 0.5, 0.3664], ["N", 0.0, 0.8333, 0.3664], ["N", 1.0, 0.3333, 0.3664], ["H", 0.3333, 1.0, 0.3444], ["H", 0.1667, 0.1667, 0.3444], ["H", 0.3333, 0.5, 0.3444], ["H", 0.5, 0.8333, 0.3444], ["H", 0.6667, 0.6667, 0.3444], ["H", 0.6667, 0.1667, 0.3444], ["H", 0.8333, 0.5, 0.3444], ["H", 0.0, 0.8333, 0.3444], ["H", 1.0, 0.3333, 0.3444], ["Ga", 0.9991, 0.5038, 0.9995], ["Ga", 0.1674, 0.8362, 0.0009], ["Ga", 0.0007, 0.001, 0.0013], ["Ga", 0.1667, 0.3381, 0.0016], ["Ga", 0.3322, 0.6711, 0.0003], ["Ga", 0.3312, 0.1684, 0.9998], ["Ga", 0.5021, 0.5063, 0.0003], ["Ga", 0.667, 0.8379, 0.9998], ["Ga", 0.5019, 0.0051, 0.9995], ["Ga", 0.6654, 0.3363, 0.9991], ["Ga", 0.8368, 0.6704, 0.9991], ["Ga", 0.8336, 0.1692, 0.0002], ["N", 0.1662, 0.6687, 0.0143], ["N", 0.3345, 0.0021, 0.0137], ["N", 0.1672, 0.1708, 0.0143], ["N", 0.3352, 0.5044, 0.0138], ["N", 0.4999, 0.8374, 0.0136], ["N", 0.4994, 0.3379, 0.0134], ["N", 0.6706, 0.6725, 0.0132], ["N", 0.8323, 0.0016, 0.0141], ["N", 0.6682, 0.1719, 0.0135], ["N", 0.8318, 0.5016, 0.0133], ["N", 0.9999, 0.8345, 0.0143], ["N", 0.9981, 0.3369, 0.0141], ["Ga", 0.1665, 0.6667, 0.0559], ["Ga", 0.3337, 0.0002, 0.0557], ["Ga", 0.1672, 0.1672, 0.056], ["Ga", 0.334, 0.5007, 0.0559], ["Ga", 0.5001, 0.8341, 0.0556], ["Ga", 0.5001, 0.3339, 0.0555], ["Ga", 0.6678, 0.6678, 0.0555], ["Ga", 0.833, 0.0001, 0.0559], ["Ga", 0.667, 0.1676, 0.0556], ["Ga", 0.8331, 0.5, 0.0554], ["Ga", 0.9997, 0.8331, 0.056], ["Ga", 0.9994, 0.3338, 0.0559], ["N", 0.0, 0.5, 0.0696], ["N", 0.1667, 0.8333, 0.0696], ["N", 0.0, 0.0, 0.0696], ["N", 0.1667, 0.3333, 0.0696], ["N", 0.3333, 0.6667, 0.0696], ["N", 0.3333, 0.1667, 0.0696], ["N", 0.5, 0.5, 0.0696], ["N", 0.6667, 0.8333, 0.0696], ["N", 0.5, 0.0, 0.0696], ["N", 0.6667, 0.3333, 0.0696], ["N", 0.8333, 0.6667, 0.0696], ["N", 0.8333, 0.1667, 0.0696], ["Ga", 0.0, 0.5, 0.1117], ["Ga", 0.1667, 0.8333, 0.1117], ["Ga", 0.0, 0.0, 0.1117], ["Ga", 0.1667, 0.3333, 0.1117], ["Ga", 0.3333, 0.6667, 0.1117], ["Ga", 0.3333, 0.1667, 0.1117], ["Ga", 0.5, 0.5, 0.1117], ["Ga", 0.6667, 0.8333, 0.1117], ["Ga", 0.5, 0.0, 0.1117], ["Ga", 0.6667, 0.3333, 0.1117], ["Ga", 0.8333, 0.6667, 0.1117], ["Ga", 0.8333, 0.1667, 0.1117], ["N", 0.1667, 0.6667, 0.1255], ["N", 0.3333, 1.0, 0.1255], ["N", 0.1667, 0.1667, 0.1255], ["N", 0.3333, 0.5, 0.1255], ["N", 0.5, 0.8333, 0.1255], ["N", 0.5, 0.3333, 0.1255], ["N", 0.6667, 0.6667, 0.1255], ["N", 0.8333, 1.0, 0.1255], ["N", 0.6667, 0.1667, 0.1255], ["N", 0.8333, 0.5, 0.1255], ["N", 0.0, 0.8333, 0.1255], ["N", 1.0, 0.3333, 0.1255], ["Ga", 0.1667, 0.6667, 0.1676], ["Ga", 0.3333, 1.0, 0.1676], ["Ga", 0.1667, 0.1667, 0.1676], ["Ga", 0.3333, 0.5, 0.1676], ["Ga", 0.5, 0.8333, 0.1676], ["Ga", 0.5, 0.3333, 0.1676], ["Ga", 0.6667, 0.6667, 0.1676], ["Ga", 0.8333, 1.0, 0.1676], ["Ga", 0.6667, 0.1667, 0.1676], ["Ga", 0.8333, 0.5, 0.1676], ["Ga", 0.0, 0.8333, 0.1676], ["Ga", 1.0, 0.3333, 0.1676], ["N", 0.0, 0.5, 0.1814], ["N", 0.1667, 0.8333, 0.1814], ["N", 0.0, 0.0, 0.1814], ["N", 0.1667, 0.3333, 0.1814], ["N", 0.3333, 0.6667, 0.1814], ["N", 0.3333, 0.1667, 0.1814], ["N", 0.5, 0.5, 0.1814], ["N", 0.6667, 0.8333, 0.1814], ["N", 0.5, 0.0, 0.1814], ["N", 0.6667, 0.3333, 0.1814], ["N", 0.8333, 0.6667, 0.1814], ["N", 0.8333, 0.1667, 0.1814], ["Ga", 0.0, 0.5, 0.2235], ["Ga", 0.1667, 0.8333, 0.2235], ["Ga", 0.0, 0.0, 0.2235], ["Ga", 0.1667, 0.3333, 0.2235], ["Ga", 0.3333, 0.6667, 0.2235], ["Ga", 0.3333, 0.1667, 0.2235], ["Ga", 0.5, 0.5, 0.2235], ["Ga", 0.6667, 0.8333, 0.2235], ["Ga", 0.5, 0.0, 0.2235], ["Ga", 0.6667, 0.3333, 0.2235], ["Ga", 0.8333, 0.6667, 0.2235], ["Ga", 0.8333, 0.1667, 0.2235], ["N", 0.1667, 0.6667, 0.2373], ["N", 0.3333, 1.0, 0.2373], ["N", 0.1667, 0.1667, 0.2373], ["N", 0.3333, 0.5, 0.2373], ["N", 0.5, 0.8333, 0.2373], ["N", 0.5, 0.3333, 0.2373], ["N", 0.6667, 0.6667, 0.2373], ["N", 0.8333, 1.0, 0.2373], ["N", 0.6667, 0.1667, 0.2373], ["N", 0.8333, 0.5, 0.2373], ["N", 0.0, 0.8333, 0.2373], ["N", 1.0, 0.3333, 0.2373], ["H", 0.3333, 1.0, 0.2592], ["H", 0.1667, 0.1667, 0.2592], ["H", 0.3333, 0.5, 0.2592], ["H", 0.5, 0.8333, 0.2592], ["H", 0.6667, 0.6667, 0.2592], ["H", 0.6667, 0.1667, 0.2592], ["H", 0.8333, 0.5, 0.2592], ["H", 0.0, 0.8333, 0.2592], ["H", 1.0, 0.3333, 0.2592], ["O", 0.1629, 0.3413, 0.6413], ["N", 0.1774, 0.7208, 0.6963], ["O", 0.1296, 0.6541, 0.9124], ["Hf", 0.1614, 0.0164, 0.8848], ["O", 0.1499, 0.1654, 0.6898], ["Nb", 0.8377, 0.9183, 0.8308], ["O", 0.8311, 0.5532, 0.9076], ["O", 0.3322, 0.0218, 0.9051], ["Hf", 0.432, 0.9451, 0.8812], ["O", 0.2288, 0.9058, 0.8567], ["O", 0.5314, 0.0358, 0.9599], ["O", 0.643, 0.3399, 0.9591], ["Hf", 0.4776, 0.1705, 0.9352], ["O", 0.8366, 0.1499, 0.9602], ["Hf", 0.6793, 0.0334, 0.671], ["O", 0.9397, 0.685, 0.8569], ["Hf", 0.5761, 0.7371, 0.8723], ["N", 0.4186, 0.526, 0.8587], ["Nb", 0.0608, 0.9131, 0.7715], ["O", 0.2842, 0.3358, 0.8], ["Nb", 0.4802, 0.666, 0.6659], ["O", 0.2084, 0.0824, 0.8005], ["O", 0.6699, 0.0653, 0.7617], ["O", 0.8518, 0.6985, 0.6461], ["O", 0.6772, 0.4132, 0.8531], ["N", 0.3336, 0.662, 0.9594], ["O", 0.0919, 0.5894, 0.8234], ["Nb", 0.0044, 0.0605, 0.7183], ["O", 0.1727, 0.8259, 0.7859], ["O", 0.0412, 0.3389, 0.9092], ["O", 0.1622, 0.1849, 0.9072], ["N", 0.3608, 0.4072, 0.7475], ["O", 0.3493, 0.7125, 0.6437], ["O", 0.8714, 0.56, 0.7011], ["Nb", 0.5166, 0.4986, 0.7175], ["Hf", 0.8327, 0.0508, 0.7727], ["Hf", 0.017, 0.1624, 0.941], ["O", 0.508, 0.0268, 0.6452], ["N", 0.5223, 0.8282, 0.9074], ["O", 0.3784, 0.7472, 0.8583], ["Hf", 0.5083, 0.2079, 0.6687], ["O", 0.787, 0.2898, 0.809], ["Nb", 0.8315, 0.5234, 0.7421], ["N", 0.6477, 0.6822, 0.6912], ["O", 0.8461, 0.5509, 0.7844], ["O", 0.3014, 0.6423, 0.7503], ["Nb", 0.8049, 0.8141, 0.6718], ["Nb", 0.695, 0.2551, 0.8441], ["O", 0.532, 0.5489, 0.9601], ["Hf", 0.5586, 0.1206, 0.7403], ["O", 0.9882, 0.885, 0.6914], ["Nb", 0.2859, 0.5586, 0.8435], ["O", 0.7339, 0.3358, 0.7419], ["N", 0.1677, 0.8473, 0.6459], ["Hf", 0.6695, 0.0106, 0.9336], ["Hf", 0.66, 0.5063, 0.9347], ["O", 0.4968, 0.8507, 0.6861], ["N", 0.1629, 0.0869, 0.7458], ["Hf", 0.1525, 0.5083, 0.935], ["Nb", 0.1612, 0.0111, 0.6624], ["O", 0.6723, 0.8413, 0.6449], ["Hf", 0.3566, 0.3609, 0.8914], ["Nb", 0.1455, 0.1835, 0.8273], ["O", 0.7277, 0.7192, 0.8468], ["Nb", 0.3239, 0.8483, 0.6736], ["O", 0.9517, 0.1722, 0.7354], ["Nb", 0.7618, 0.592, 0.8729], ["N", 0.318, 0.1798, 0.6444], ["O", 0.3361, 0.1582, 0.9611], ["O", 0.1436, 0.3433, 0.9619], ["N", 0.6429, 0.6373, 0.9004], ["O", 0.0314, 0.7892, 0.7421], ["O", 0.3255, 0.0191, 0.686], ["N", 0.0148, 0.0429, 0.8574], ["O", 0.7268, 0.8854, 0.798], ["O", 0.8559, 0.0644, 0.91], ["Hf", 0.2988, 0.3451, 0.6667], ["O", 0.6398, 0.3319, 0.6415], ["O", 0.8267, 0.9909, 0.6909], ["O", 0.0215, 0.551, 0.7514], ["O", 0.0299, 0.8518, 0.909], ["O", 0.9658, 0.8452, 0.8093], ["O", 0.8042, 0.1497, 0.6421], ["O", 0.0039, 0.9891, 0.6409], ["O", 0.3633, 0.5241, 0.6936], ["O", 0.4695, 0.2131, 0.7637], ["O", 0.6406, 0.84, 0.9594], ["O", 0.1428, 0.8193, 0.9614], ["O", 0.5343, 0.0817, 0.8483], ["O", 0.3555, 0.6051, 0.8062], ["Hf", 0.9606, 0.4651, 0.793], ["Nb", 0.313, 0.2274, 0.7685], ["N", 0.4806, 0.3495, 0.6946], ["O", 0.0045, 0.0106, 0.9624], ["O", 0.8323, 0.2585, 0.866], ["O", 0.2888, 0.2079, 0.8592], ["N", 0.4647, 0.526, 0.6417], ["Nb", 0.2772, 0.493, 0.7723], ["Hf", 0.0946, 0.7747, 0.8282], ["Hf", 0.9666, 0.1985, 0.8783], ["O", 0.1334, 0.3458, 0.8491], ["O", 0.6734, 0.5584, 0.7409], ["O", 0.0888, 0.3906, 0.7788], ["O", 0.3791, 0.9386, 0.7381], ["N", 0.9663, 0.1132, 0.8076], ["N", 0.5052, 0.3408, 0.9104], ["Hf", 0.2046, 0.7546, 0.7424], ["O", 0.5922, 0.0989, 0.9058], ["N", 0.9936, 0.5334, 0.6448], ["O", 0.3336, 0.5121, 0.9147], ["O", 0.7169, 0.9396, 0.8562], ["Nb", 0.0195, 0.7109, 0.9337], ["Nb", 0.997, 0.6554, 0.6696], ["Nb", 0.48, 0.6779, 0.9377], ["O", 0.6191, 0.1454, 0.6967], ["O", 0.8969, 0.9269, 0.7518], ["O", 0.8421, 0.6543, 0.9588], ["O", 0.0111, 0.5237, 0.9598]]}, "structure_after_r2scan": {"lattice_angstrom": [[9.567, 5.524, 0.0], [-9.567, 5.524, 0.0], [0.0, 0.0, 46.482]], "sites_fractional": [["Ga", 0.999, 0.4994, 0.6051], ["Ga", 0.1668, 0.8322, 0.6041], ["Ga", 0.0014, 0.001, 0.6014], ["Ga", 0.164, 0.3349, 0.6027], ["Ga", 0.3324, 0.6684, 0.6037], ["Ga", 0.3326, 0.1699, 0.6032], ["Ga", 0.4964, 0.5002, 0.6028], ["Ga", 0.6692, 0.8351, 0.6029], ["Ga", 0.5029, 0.0049, 0.6045], ["Ga", 0.6659, 0.3346, 0.6031], ["Ga", 0.8362, 0.6677, 0.6045], ["Ga", 0.8319, 0.1678, 0.6039], ["N", 0.1666, 0.6669, 0.5901], ["N", 0.3341, 0.0013, 0.5905], ["N", 0.1665, 0.1687, 0.5889], ["N", 0.3308, 0.5032, 0.589], ["N", 0.5024, 0.8364, 0.5907], ["N", 0.4985, 0.3353, 0.5893], ["N", 0.669, 0.6678, 0.5906], ["N", 0.8339, 0.0006, 0.5897], ["N", 0.6664, 0.1681, 0.5894], ["N", 0.8331, 0.5018, 0.5903], ["N", 0.0009, 0.832, 0.5895], ["N", 0.9968, 0.3338, 0.59], ["Ga", 0.1665, 0.6665, 0.5481], ["Ga", 0.3336, 0.0001, 0.5482], ["Ga", 0.1672, 0.1673, 0.5474], ["Ga", 0.3328, 0.5006, 0.5475], ["Ga", 0.5001, 0.834, 0.5482], ["Ga", 0.4998, 0.3334, 0.5476], ["Ga", 0.6675, 0.6667, 0.548], ["Ga", 0.8334, 0.0005, 0.5476], ["Ga", 0.6665, 0.1667, 0.5478], ["Ga", 0.8336, 0.5004, 0.5482], ["Ga", 0.0002, 0.8325, 0.5477], ["Ga", 0.9994, 0.3336, 0.5481], ["N", 0.0, 0.5, 0.534], ["N", 0.1667, 0.8333, 0.534], ["N", 0.0, 0.0, 0.534], ["N", 0.1667, 0.3333, 0.534], ["N", 0.3333, 0.6667, 0.534], ["N", 0.3333, 0.1667, 0.534], ["N", 0.5, 0.5, 0.534], ["N", 0.6667, 0.8333, 0.534], ["N", 0.5, 0.0, 0.534], ["N", 0.6667, 0.3333, 0.534], ["N", 0.8333, 0.6667, 0.534], ["N", 0.8333, 0.1667, 0.534], ["Ga", 0.0, 0.5, 0.4919], ["Ga", 0.1667, 0.8333, 0.4919], ["Ga", 0.0, 0.0, 0.4919], ["Ga", 0.1667, 0.3333, 0.4919], ["Ga", 0.3333, 0.6667, 0.4919], ["Ga", 0.3333, 0.1667, 0.4919], ["Ga", 0.5, 0.5, 0.4919], ["Ga", 0.6667, 0.8333, 0.4919], ["Ga", 0.5, 0.0, 0.4919], ["Ga", 0.6667, 0.3333, 0.4919], ["Ga", 0.8333, 0.6667, 0.4919], ["Ga", 0.8333, 0.1667, 0.4919], ["N", 0.1667, 0.6667, 0.4781], ["N", 0.3333, 1.0, 0.4781], ["N", 0.1667, 0.1667, 0.4781], ["N", 0.3333, 0.5, 0.4781], ["N", 0.5, 0.8333, 0.4781], ["N", 0.5, 0.3333, 0.4781], ["N", 0.6667, 0.6667, 0.4781], ["N", 0.8333, 1.0, 0.4781], ["N", 0.6667, 0.1667, 0.4781], ["N", 0.8333, 0.5, 0.4781], ["N", 0.0, 0.8333, 0.4781], ["N", 1.0, 0.3333, 0.4781], ["Ga", 0.1667, 0.6667, 0.436], ["Ga", 0.3333, 1.0, 0.436], ["Ga", 0.1667, 0.1667, 0.436], ["Ga", 0.3333, 0.5, 0.436], ["Ga", 0.5, 0.8333, 0.436], ["Ga", 0.5, 0.3333, 0.436], ["Ga", 0.6667, 0.6667, 0.436], ["Ga", 0.8333, 1.0, 0.436], ["Ga", 0.6667, 0.1667, 0.436], ["Ga", 0.8333, 0.5, 0.436], ["Ga", 0.0, 0.8333, 0.436], ["Ga", 1.0, 0.3333, 0.436], ["N", 0.0, 0.5, 0.4222], ["N", 0.1667, 0.8333, 0.4222], ["N", 0.0, 0.0, 0.4222], ["N", 0.1667, 0.3333, 0.4222], ["N", 0.3333, 0.6667, 0.4222], ["N", 0.3333, 0.1667, 0.4222], ["N", 0.5, 0.5, 0.4222], ["N", 0.6667, 0.8333, 0.4222], ["N", 0.5, 0.0, 0.4222], ["N", 0.6667, 0.3333, 0.4222], ["N", 0.8333, 0.6667, 0.4222], ["N", 0.8333, 0.1667, 0.4222], ["Ga", 0.0, 0.5, 0.3801], ["Ga", 0.1667, 0.8333, 0.3801], ["Ga", 0.0, 0.0, 0.3801], ["Ga", 0.1667, 0.3333, 0.3801], ["Ga", 0.3333, 0.6667, 0.3801], ["Ga", 0.3333, 0.1667, 0.3801], ["Ga", 0.5, 0.5, 0.3801], ["Ga", 0.6667, 0.8333, 0.3801], ["Ga", 0.5, 0.0, 0.3801], ["Ga", 0.6667, 0.3333, 0.3801], ["Ga", 0.8333, 0.6667, 0.3801], ["Ga", 0.8333, 0.1667, 0.3801], ["N", 0.1667, 0.6667, 0.3664], ["N", 0.3333, 1.0, 0.3664], ["N", 0.1667, 0.1667, 0.3664], ["N", 0.3333, 0.5, 0.3664], ["N", 0.5, 0.8333, 0.3664], ["N", 0.5, 0.3333, 0.3664], ["N", 0.6667, 0.6667, 0.3664], ["N", 0.8333, 1.0, 0.3664], ["N", 0.6667, 0.1667, 0.3664], ["N", 0.8333, 0.5, 0.3664], ["N", 0.0, 0.8333, 0.3664], ["N", 1.0, 0.3333, 0.3664], ["H", 0.3333, 1.0, 0.3444], ["H", 0.1667, 0.1667, 0.3444], ["H", 0.3333, 0.5, 0.3444], ["H", 0.5, 0.8333, 0.3444], ["H", 0.6667, 0.6667, 0.3444], ["H", 0.6667, 0.1667, 0.3444], ["H", 0.8333, 0.5, 0.3444], ["H", 0.0, 0.8333, 0.3444], ["H", 1.0, 0.3333, 0.3444], ["Ga", 0.9992, 0.499, 0.9994], ["Ga", 0.1669, 0.8318, 0.0007], ["Ga", 0.0003, 0.9963, 0.0017], ["Ga", 0.1666, 0.3331, 0.0016], ["Ga", 0.3319, 0.6664, 0.0], ["Ga", 0.3315, 0.1633, 0.9996], ["Ga", 0.502, 0.5016, 0.0004], ["Ga", 0.6664, 0.833, 0.9999], ["Ga", 0.5022, 0.0003, 0.9994], ["Ga", 0.6651, 0.3312, 0.999], ["Ga", 0.8365, 0.6655, 0.9991], ["Ga", 0.8333, 0.1643, 1.0], ["N", 0.166, 0.6645, 0.0141], ["N", 0.3345, 0.9973, 0.0137], ["N", 0.1678, 0.1665, 0.0143], ["N", 0.3352, 0.5, 0.0138], ["N", 0.4996, 0.8329, 0.0136], ["N", 0.4994, 0.3335, 0.0133], ["N", 0.6706, 0.6682, 0.0132], ["N", 0.8318, 0.9973, 0.0142], ["N", 0.6683, 0.1675, 0.0134], ["N", 0.8318, 0.4971, 0.0132], ["N", 0.9998, 0.8297, 0.0143], ["N", 0.9981, 0.3324, 0.0139], ["Ga", 0.1665, 0.6662, 0.0558], ["Ga", 0.3337, 0.9995, 0.0556], ["Ga", 0.1674, 0.1669, 0.056], ["Ga", 0.3339, 0.5002, 0.0559], ["Ga", 0.4999, 0.8336, 0.0556], ["Ga", 0.5, 0.3333, 0.0554], ["Ga", 0.6679, 0.6674, 0.0555], ["Ga", 0.8328, 0.9996, 0.0559], ["Ga", 0.667, 0.1671, 0.0555], ["Ga", 0.8331, 0.4994, 0.0553], ["Ga", 0.9996, 0.8323, 0.056], ["Ga", 0.9992, 0.3334, 0.0558], ["N", 0.0, 0.5, 0.0696], ["N", 0.1667, 0.8333, 0.0696], ["N", 0.0, 0.0, 0.0696], ["N", 0.1667, 0.3333, 0.0696], ["N", 0.3333, 0.6667, 0.0696], ["N", 0.3333, 0.1667, 0.0696], ["N", 0.5, 0.5, 0.0696], ["N", 0.6667, 0.8333, 0.0696], ["N", 0.5, 0.0, 0.0696], ["N", 0.6667, 0.3333, 0.0696], ["N", 0.8333, 0.6667, 0.0696], ["N", 0.8333, 0.1667, 0.0696], ["Ga", 0.0, 0.5, 0.1117], ["Ga", 0.1667, 0.8333, 0.1117], ["Ga", 0.0, 0.0, 0.1117], ["Ga", 0.1667, 0.3333, 0.1117], ["Ga", 0.3333, 0.6667, 0.1117], ["Ga", 0.3333, 0.1667, 0.1117], ["Ga", 0.5, 0.5, 0.1117], ["Ga", 0.6667, 0.8333, 0.1117], ["Ga", 0.5, 0.0, 0.1117], ["Ga", 0.6667, 0.3333, 0.1117], ["Ga", 0.8333, 0.6667, 0.1117], ["Ga", 0.8333, 0.1667, 0.1117], ["N", 0.1667, 0.6667, 0.1255], ["N", 0.3333, 1.0, 0.1255], ["N", 0.1667, 0.1667, 0.1255], ["N", 0.3333, 0.5, 0.1255], ["N", 0.5, 0.8333, 0.1255], ["N", 0.5, 0.3333, 0.1255], ["N", 0.6667, 0.6667, 0.1255], ["N", 0.8333, 1.0, 0.1255], ["N", 0.6667, 0.1667, 0.1255], ["N", 0.8333, 0.5, 0.1255], ["N", 0.0, 0.8333, 0.1255], ["N", 1.0, 0.3333, 0.1255], ["Ga", 0.1667, 0.6667, 0.1676], ["Ga", 0.3333, 1.0, 0.1676], ["Ga", 0.1667, 0.1667, 0.1676], ["Ga", 0.3333, 0.5, 0.1676], ["Ga", 0.5, 0.8333, 0.1676], ["Ga", 0.5, 0.3333, 0.1676], ["Ga", 0.6667, 0.6667, 0.1676], ["Ga", 0.8333, 1.0, 0.1676], ["Ga", 0.6667, 0.1667, 0.1676], ["Ga", 0.8333, 0.5, 0.1676], ["Ga", 0.0, 0.8333, 0.1676], ["Ga", 1.0, 0.3333, 0.1676], ["N", 0.0, 0.5, 0.1814], ["N", 0.1667, 0.8333, 0.1814], ["N", 0.0, 0.0, 0.1814], ["N", 0.1667, 0.3333, 0.1814], ["N", 0.3333, 0.6667, 0.1814], ["N", 0.3333, 0.1667, 0.1814], ["N", 0.5, 0.5, 0.1814], ["N", 0.6667, 0.8333, 0.1814], ["N", 0.5, 0.0, 0.1814], ["N", 0.6667, 0.3333, 0.1814], ["N", 0.8333, 0.6667, 0.1814], ["N", 0.8333, 0.1667, 0.1814], ["Ga", 0.0, 0.5, 0.2235], ["Ga", 0.1667, 0.8333, 0.2235], ["Ga", 0.0, 0.0, 0.2235], ["Ga", 0.1667, 0.3333, 0.2235], ["Ga", 0.3333, 0.6667, 0.2235], ["Ga", 0.3333, 0.1667, 0.2235], ["Ga", 0.5, 0.5, 0.2235], ["Ga", 0.6667, 0.8333, 0.2235], ["Ga", 0.5, 0.0, 0.2235], ["Ga", 0.6667, 0.3333, 0.2235], ["Ga", 0.8333, 0.6667, 0.2235], ["Ga", 0.8333, 0.1667, 0.2235], ["N", 0.1667, 0.6667, 0.2373], ["N", 0.3333, 1.0, 0.2373], ["N", 0.1667, 0.1667, 0.2373], ["N", 0.3333, 0.5, 0.2373], ["N", 0.5, 0.8333, 0.2373], ["N", 0.5, 0.3333, 0.2373], ["N", 0.6667, 0.6667, 0.2373], ["N", 0.8333, 1.0, 0.2373], ["N", 0.6667, 0.1667, 0.2373], ["N", 0.8333, 0.5, 0.2373], ["N", 0.0, 0.8333, 0.2373], ["N", 1.0, 0.3333, 0.2373], ["H", 0.3333, 1.0, 0.2592], ["H", 0.1667, 0.1667, 0.2592], ["H", 0.3333, 0.5, 0.2592], ["H", 0.5, 0.8333, 0.2592], ["H", 0.6667, 0.6667, 0.2592], ["H", 0.6667, 0.1667, 0.2592], ["H", 0.8333, 0.5, 0.2592], ["H", 0.0, 0.8333, 0.2592], ["H", 1.0, 0.3333, 0.2592], ["O", 0.1675, 0.3332, 0.6417], ["N", 0.181, 0.7056, 0.696], ["O", 0.1293, 0.6389, 0.9123], ["Hf", 0.1607, 0.9945, 0.8849], ["O", 0.1563, 0.1565, 0.6906], ["Nb", 0.8385, 0.894, 0.8311], ["O", 0.8312, 0.5361, 0.9081], ["O", 0.3317, 0.0047, 0.9053], ["Hf", 0.4301, 0.9248, 0.881], ["O", 0.2271, 0.8836, 0.8568], ["O", 0.5332, 0.0245, 0.9599], ["O", 0.6421, 0.3271, 0.959], ["Hf", 0.4767, 0.1549, 0.9349], ["O", 0.8367, 0.1385, 0.9603], ["Hf", 0.6827, 0.0201, 0.6712], ["O", 0.9416, 0.6662, 0.8568], ["Hf", 0.5786, 0.7185, 0.8723], ["N", 0.4229, 0.506, 0.8586], ["Nb", 0.064, 0.8936, 0.7711], ["O", 0.2867, 0.3138, 0.8001], ["Nb", 0.4832, 0.6528, 0.6667], ["O", 0.2104, 0.0599, 0.8005], ["O", 0.6712, 0.0423, 0.7612], ["O", 0.8549, 0.6904, 0.6459], ["O", 0.6817, 0.3898, 0.8543], ["N", 0.3332, 0.6502, 0.9593], ["O", 0.0919, 0.5677, 0.8228], ["Nb", 0.0122, 0.0482, 0.7192], ["O", 0.1771, 0.8074, 0.7853], ["O", 0.042, 0.3228, 0.909], ["O", 0.1555, 0.1638, 0.9066], ["N", 0.3716, 0.3907, 0.7485], ["O", 0.3519, 0.699, 0.6441], ["O", 0.8771, 0.5481, 0.7011], ["Nb", 0.5234, 0.485, 0.718], ["Hf", 0.8335, 0.027, 0.7729], ["Hf", 0.0157, 0.1493, 0.9411], ["O", 0.5081, 0.0132, 0.6452], ["N", 0.523, 0.813, 0.907], ["O", 0.3764, 0.7244, 0.8587], ["Hf", 0.5115, 0.195, 0.6687], ["O", 0.7893, 0.269, 0.809], ["Nb", 0.8369, 0.5058, 0.7419], ["N", 0.6528, 0.6726, 0.6918], ["O", 0.8554, 0.536, 0.7842], ["O", 0.3057, 0.6234, 0.7502], ["Nb", 0.8082, 0.8044, 0.6723], ["Nb", 0.6958, 0.2311, 0.844], ["O", 0.5326, 0.5378, 0.9601], ["Hf", 0.5627, 0.1021, 0.7405], ["O", 0.9943, 0.8759, 0.6916], ["Nb", 0.2888, 0.536, 0.8438], ["O", 0.7402, 0.3174, 0.7426], ["N", 0.1698, 0.8357, 0.6461], ["Hf", 0.6708, 0.9975, 0.9331], ["Hf", 0.6596, 0.4933, 0.9348], ["O", 0.4991, 0.8375, 0.6863], ["N", 0.1685, 0.0688, 0.7459], ["Hf", 0.1518, 0.493, 0.9343], ["Nb", 0.1658, 0.0001, 0.6631], ["O", 0.6738, 0.8301, 0.6452], ["Hf", 0.3515, 0.3406, 0.8909], ["Nb", 0.147, 0.1588, 0.8264], ["O", 0.7281, 0.6969, 0.8464], ["Nb", 0.3263, 0.835, 0.6741], ["O", 0.9562, 0.1559, 0.7367], ["Nb", 0.764, 0.5722, 0.8729], ["N", 0.3228, 0.1709, 0.645], ["O", 0.3375, 0.1445, 0.9612], ["O", 0.1432, 0.3308, 0.962], ["N", 0.6509, 0.6263, 0.9003], ["O", 0.0347, 0.77, 0.7416], ["O", 0.3259, 0.0062, 0.6866], ["N", 0.0141, 0.0194, 0.8568], ["O", 0.7309, 0.8601, 0.7974], ["O", 0.8555, 0.0482, 0.9102], ["Hf", 0.3007, 0.3327, 0.667], ["O", 0.6423, 0.3199, 0.6417], ["O", 0.828, 0.9782, 0.6914], ["O", 0.0265, 0.5308, 0.7509], ["O", 0.027, 0.8329, 0.909], ["O", 0.9696, 0.8241, 0.8088], ["O", 0.8048, 0.1387, 0.6423], ["O", 0.0138, 0.9841, 0.6409], ["O", 0.3695, 0.51, 0.6943], ["O", 0.4736, 0.1887, 0.7657], ["O", 0.6393, 0.8281, 0.9596], ["O", 0.1408, 0.8061, 0.9615], ["O", 0.535, 0.0573, 0.8479], ["O", 0.3606, 0.5848, 0.8062], ["Hf", 0.9631, 0.4427, 0.7924], ["Nb", 0.3208, 0.2108, 0.7686], ["N", 0.4884, 0.3359, 0.6955], ["O", 0.0053, 0.0002, 0.963], ["O", 0.832, 0.2317, 0.8657], ["O", 0.2879, 0.1867, 0.8592], ["N", 0.4697, 0.5153, 0.6424], ["Nb", 0.2837, 0.4762, 0.7725], ["Hf", 0.0955, 0.7523, 0.8278], ["Hf", 0.9715, 0.1791, 0.8782], ["O", 0.1372, 0.3268, 0.8497], ["O", 0.6818, 0.544, 0.7409], ["O", 0.0954, 0.3719, 0.779], ["O", 0.3831, 0.9183, 0.7376], ["N", 0.9679, 0.0948, 0.8074], ["N", 0.5013, 0.3267, 0.9107], ["Hf", 0.2084, 0.7354, 0.7426], ["O", 0.5903, 0.082, 0.9055], ["N", 0.9956, 0.5225, 0.6448], ["O", 0.3347, 0.499, 0.9143], ["O", 0.7191, 0.9191, 0.8557], ["Nb", 0.0183, 0.6937, 0.934], ["Nb", 0.9999, 0.6437, 0.6696], ["Nb", 0.4788, 0.6658, 0.9377], ["O", 0.6198, 0.1294, 0.697], ["O", 0.9018, 0.9078, 0.7514], ["O", 0.8416, 0.6415, 0.959], ["O", 0.012, 0.5113, 0.9597]]}, "definitions": "The barrier for holes is the channel's valence edge less the insulator's, and that for electrons is the insulator's conduction edge less the channel's. By our own rule, the glass's valence edge passes over one filled level for every 20 anions, which in oxides usually puts it 0.2 to 0.7 eV under the highest, and with nitrogen can put it further. Its conduction edge passes over up to as many empty levels that are spread over fewer than ten atoms.", "run_times": ["r²SCAN and HSE06 on the channel's crystal (4 atoms): 11 s on 16 vCPUs (Intel Xeon).", "melt, quench and vibrations of the glass with PET-MAD, 6 runs (103 atoms): 875 to 1,107 s each on 4 vCPUs (Intel Xeon).", "r²SCAN relaxation of the glass in the DFT code, 6 runs (103 atoms): 410 to 1,751 s each on 16 vCPUs (AMD EPYC, Intel Xeon).", "levels of the glass in the DFT code, once with HSE06 and twice with dielectric-dependent PBE0, 6 runs (103 atoms): 524 to 1,019 s each on 16 vCPUs (Intel Xeon).", "melt and quench of the insulator on the channel with PET-MAD, 10 runs (286 atoms): 669 to 1,629 s each on 16 vCPUs (AMD EPYC, Intel Xeon).", "r²SCAN relaxation of the stack in the DFT code, 10 runs (376 atoms): 386 to 1,459 s each on 16 vCPUs (AMD EPYC, Intel Xeon)."]}